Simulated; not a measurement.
{"formula": "CaMnSiO4(OH)", "space_group": "P2_12_12_1", "property": "electric field gradients and quadrupole couplings", "method": {"name": "r²SCAN+U (U = 1.7 eV on Mn)", "program": "dft", "known_error": "In our tests on 74 crystals, none a known magnet or with a U, 83 quadrupole couplings lay typically 10% from the measured ones, but small ones can be far off, and in four salts with nearly degenerate d orbitals Fe's Mössbauer splittings were mostly 1.6 to 3 times too large."}, "notes": ["The gradients are for atoms at rest. Vzz is the tensor's principal value of largest size. A coupling is the size of eQVzz/h, for the isotope's tabulated quadrupole moment Q (Stone, IAEA, INDC(NDS)-0833, 2021). A site's number counts its element's sites in the structure's order.", "The gradients are those of the magnetic state, whose order, uneven filling of the orbitals or slight distortion can give a site a gradient or an asymmetry that the structure's symmetry forbids. Where it makes a site's atoms differ, the largest is given. An NQR line leaves out the hyperfine field of that order, which would split it.", "Our tests had no ²H. Where water or a CH₃, NH₃ or NH₄ group turns, a measured coupling is an average, and can be far smaller.", "The remaining notes are on the crystal's structure and ground state.", "In our tests on oxides, the gap in r²SCAN with a U missed measured ones by 0.5 eV on average, and was about as often too wide as too narrow.", "r²SCAN+U can choose the wrong magnetic order, or give one to a crystal that really has none."], "caution": "Some of these results are doubtful; see the notes after them.", "values": {"sites": {"Ca": {"Vzz_1e21_V_per_m2": -3.18, "asymmetry": 0.55, "isotope": "43Ca", "quadrupole_coupling_size_MHz": 3.14, "highest_NQR_line_MHz": 0.651}, "Mn": {"Vzz_1e21_V_per_m2": 0.95, "asymmetry": 0.96, "Vzz_axis": "at 64° to its shortest bond (to O)", "isotope": "55Mn", "quadrupole_coupling_size_MHz": 7.54, "highest_NQR_line_MHz": 2.01}, "H": {"Vzz_1e21_V_per_m2": 1.99, "asymmetry": 0.02, "isotope": "2H", "quadrupole_coupling_size_MHz": 0.137, "highest_NQR_line_MHz": 0.104}, "Si": {"Vzz_1e21_V_per_m2": 2.52, "asymmetry": 0.12}, "O1": {"Vzz_1e21_V_per_m2": -5.54, "asymmetry": 0.4, "isotope": "17O", "quadrupole_coupling_size_MHz": 3.43, "highest_NQR_line_MHz": 0.999}, "O2": {"Vzz_1e21_V_per_m2": 5.63, "asymmetry": 0.39, "isotope": "17O", "quadrupole_coupling_size_MHz": 3.48, "highest_NQR_line_MHz": 1.02}, "O3": {"Vzz_1e21_V_per_m2": 9.8, "asymmetry": 0.3, "isotope": "17O", "quadrupole_coupling_size_MHz": 6.06, "highest_NQR_line_MHz": 1.79}, "O4": {"Vzz_1e21_V_per_m2": 5.65, "asymmetry": 0.27, "isotope": "17O", "quadrupole_coupling_size_MHz": 3.5, "highest_NQR_line_MHz": 1.03}, "O5": {"Vzz_1e21_V_per_m2": 5.39, "asymmetry": 0.63, "isotope": "17O", "quadrupole_coupling_size_MHz": 3.34, "highest_NQR_line_MHz": 0.938}}}, "structure": {"cell": {"a": 5.856, "b": 7.237, "c": 8.714}, "sites": [["Ca", "4a", 0.0203, 0.1224, 0.3222], ["Mn", "4a", 0.2468, 0.2567, 0.9966], ["H", "4a", 0.0259, 0.9277, 0.9757], ["Si", "4a", 0.0114, 0.6315, 0.8185], ["O", "4a", 0.0024, 0.1071, 0.0591], ["O", "4a", 0.0096, 0.9566, 0.5643], ["O", "4a", 0.0793, 0.7992, 0.9408], ["O", "4a", 0.2271, 0.1599, 0.7751], ["O", "4a", 0.2382, 0.6236, 0.7092]], "relaxed_in": "r²SCAN+U (U = 1.7 eV on Mn)", "starting_structure": "a measured one from the Crystallography Open Database"}, "ground_state": {"method": "r²SCAN+U", "program": "dft", "energy_above_hull_meV_per_atom": 0, "magnetic_order": "ferromagnetic"}, "notes_on_the_results": {"notes": ["By Löwdin's projections, Mn's d orbitals hold 5.02 electrons, and dxy + dx²−y² − (dxz + dyz)/2 − dz² is +0.04, with z along the axis of Vzz. These counts move charge from anions to cations, so they compare only between sites with like neighbours, and to about 0.03 electron. A positive imbalance makes Vzz more positive, but uneven p orbitals, which aren't counted, often outweigh it.", "Where the asymmetry is near 1, Vzz's sign and axis say little.", "The remaining notes are on the crystal's structure and ground state.", "The gap depends on the magnetic order: on the k-points of the final runs in r²SCAN+U, an order with opposed spins at +1.3 meV per Mn has a gap about 0.3 eV wider than the given order's.", "The electrons with a U may settle in several states, and this is the lowest that a search found in this cell."]}, "run_times": {"this_property": ["r²SCAN+U single point with electric field gradients (36 atoms, 128 k-points, spin-polarised): 79 s on 16 vCPUs (AMD EPYC).", "r²SCAN+U single point (36 atoms, 128 k-points, spin-polarised): 98 s on 16 vCPUs (AMD EPYC).", "Together these used 47 vCPU-minutes."]}}